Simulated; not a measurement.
{"formula": "Bi8AuAsCl9", "space_group": "P2_1/c", "property": "relaxed structure and formation energy", "method": {"name": "r²SCAN+rVV10", "program": "dft"}, "notes": ["A learned potential took the relaxation's first steps, and DFT finished it. No distortion of lower symmetry was looked for, except any that an order of spins or orbitals brings, so the crystal may be unstable against one.", "The values with spin–orbit coupling rest on a further run, with no atom moved. All the others leave it out. In our tests on four compounds of Pb, formation energies lay 0.12 eV per atom below measured enthalpies on average without the coupling, and 0.03 below with it.", "The hull is built from a list of measured and predicted phases of these elements, in the same method. Most of those were relaxed by a learned potential and then loosely by DFT, which in a few left the potential's cell as it was.", "In our tests the cohesive energies of 22 transition metals missed by 0.4 eV per atom on average, and a compound carries its elements' errors in proportion.", "Without spin–orbit coupling, which lowers free atoms of Tl, Pb, Bi and Po, the cohesive energy is too high.", "A label such as Bi1 counts that element's sites, in the structure's order.", "Our list of phases has no other structure of this formula, so none was compared.", "Without spin–orbit coupling, the gap in r²SCAN+rVV10 of a compound of Pb, Bi or Po can be far wider than the real one, as it is in PbTe and Bi₂Te₃.", "With spin–orbit coupling a gap in r²SCAN+rVV10 is usually too narrow, so it needn't be nearer the real one than the gap without."], "caution": "Some of these results are doubtful; see the notes after them.", "values": {"formation_energy_eV_per_atom": -0.791, "energy_above_hull_meV_per_atom": 0, "cohesive_energy_eV_per_atom": 2.85, "band_gap_eV": 1.53, "gap_is_direct": true, "least_direct_gap_eV": 1.53, "density_g_per_cm3": 6.99, "volume_Å3_per_atom": 28.28, "magnetic_order": "none", "formation_energy_with_spin_orbit_eV_per_atom": -0.745, "band_gap_with_spin_orbit_eV": 1.27, "least_direct_gap_with_spin_orbit_eV": 1.28, "dimensions_of_bonding": 3, "is_polar": false, "nearest_neighbours_Å": {"Au–As": 2.56, "Bi–Cl": 2.66, "Bi–Au": 2.88}, "neighbours": {"Bi1 and Bi2": "5 Cl (4 at 2.66 to 2.95 and 1 at 3.37 to 3.39 Å) and 1 As at 2.72 to 2.74 Å [more Cl from 3.47 Å]", "Bi3, Bi4, Bi6, Bi7 and Bi8": "1 Au at 2.88 to 2.89 Å, 4 Bi at 3.17 to 3.23 Å and 2 Cl at 3.15 to 3.35 Å [more Cl from 3.46 Å]", "Bi5": "5 Cl (4 at 2.66 to 2.89 and 1 at 3.32 Å) and 1 As at 2.74 Å [1 more Cl at 3.50 Å]", "Au": "1 As at 2.56 Å and 5 Bi (3 at 2.88 and 2 at 2.89 Å)", "As": "1 Au at 2.56 Å and 3 Bi (1 at 2.72 and 2 at 2.74 Å)", "Cl1, Cl7 and Cl9": "2 Bi (1 at 2.66 to 2.69 and 1 at 3.17 to 3.30 Å) (113 to 133° apart)", "Cl2": "3 Bi (1 at 2.69, 1 at 3.15 and 1 at 3.21 Å)", "Cl3 and Cl4": "2 Bi at 2.80 to 2.95 Å (93 to 94° apart)", "Cl5": "4 Bi (2 at 2.82 to 2.89 and 2 at 3.35 to 3.37 Å, the nearest two 95° apart)", "Cl6 and Cl8": "4 Bi (1 at 2.68 to 2.72 and 3 at 3.17 to 3.39 Å)"}, "lowest_mixture_of_other_formulas": [{"formula": "BiCl3", "space_group": "Cmc2_1", "share_of_atoms": 0.632, "formation_energy_eV_per_atom": -1.23, "structure_is_from": "our own calculations"}, {"formula": "AuBi2", "space_group": "Pa-3", "share_of_atoms": 0.158, "formation_energy_eV_per_atom": -0.003, "structure_is_by_analogy": true}, {"formula": "BiAs", "space_group": "R3m", "share_of_atoms": 0.105, "formation_energy_eV_per_atom": -0.046, "structure_is_by_analogy": true}, {"formula": "Bi", "share_of_atoms": 0.105}], "energy_above_that_mixture_meV_per_atom": -9}, "structure": {"cell": {"a": 10.275, "b": 14.847, "c": 14.122, "beta": 93.79}, "sites": [["Bi", "4e", 0.0323, 0.1392, 0.1892], ["Bi", "4e", 0.053, 0.6414, 0.6834], ["Bi", "4e", 0.2177, 0.0505, 0.5253], ["Bi", "4e", 0.3027, 0.6512, 0.975], ["Bi", "4e", 0.3245, 0.0141, 0.0443], ["Bi", "4e", 0.3815, 0.5706, 0.1788], ["Bi", "4e", 0.4102, 0.1878, 0.4313], ["Bi", "4e", 0.4507, 0.139, 0.6516], ["Au", "4e", 0.3652, 0.0061, 0.3656], ["As", "4e", 0.2123, 0.0052, 0.2146], ["Cl", "4e", 0.0121, 0.6277, 0.1279], ["Cl", "4e", 0.0222, 0.6366, 0.871], ["Cl", "4e", 0.1475, 0.0078, 0.8243], ["Cl", "4e", 0.1684, 0.1672, 0.0141], ["Cl", "4e", 0.1699, 0.6462, 0.5084], ["Cl", "4e", 0.2207, 0.2491, 0.758], ["Cl", "4e", 0.2585, 0.7406, 0.7486], ["Cl", "4e", 0.4961, 0.1027, 0.8761], ["Cl", "4e", 0.4955, 0.1323, 0.1203]], "relaxed_in": "r²SCAN+rVV10", "before_relaxation": {"source": "a calculated one from the Materials Project", "space_group": "P2_1/c", "cell": {"a": 10.52, "b": 15.137, "c": 14.496, "beta": 93.53}, "sites": [["Bi", "4e", 0.042, 0.1378, 0.1933], ["Bi", "4e", 0.0584, 0.6399, 0.6881], ["Bi", "4e", 0.2214, 0.0525, 0.5258], ["Bi", "4e", 0.3006, 0.6489, 0.9748], ["Bi", "4e", 0.3281, 0.0116, 0.051], ["Bi", "4e", 0.381, 0.5701, 0.1768], ["Bi", "4e", 0.415, 0.1871, 0.4321], ["Bi", "4e", 0.4525, 0.1386, 0.6499], ["Au", "4e", 0.367, 0.0067, 0.3675], ["As", "4e", 0.2182, 0.0039, 0.2192], ["Cl", "4e", 0.0051, 0.6275, 0.1281], ["Cl", "4e", 0.023, 0.6365, 0.8722], ["Cl", "4e", 0.1331, 0.0052, 0.8248], ["Cl", "4e", 0.1696, 0.1582, 0.0203], ["Cl", "4e", 0.1715, 0.6439, 0.5162], ["Cl", "4e", 0.225, 0.2494, 0.7603], ["Cl", "4e", 0.2555, 0.7423, 0.7514], ["Cl", "4e", 0.4926, 0.1041, 0.8755], ["Cl", "4e", 0.495, 0.1294, 0.1247]]}}, "notes_on_the_results": {"notes": ["Through its 0 to 1 As and 2 to 5 Cl, each Bi shares edges with 0 to 3 Bi, and corners with 2 to 8 Bi (Bi–Cl–Bi 78 to 136°). That count leaves out Au.", "The formation energy is relative to rhombohedral Bi, fcc Au, grey As and Cl₂ molecules.", "The relaxed crystal is itself among the listed phases, one from the Materials Project, and the Materials Project or the COD lists a sample in its space group.", "No moments survive from a start with parallel spins.", "The band gap is direct, at Γ.", "Its band edges weren't searched for again with spin–orbit coupling, so its gap with that may be too wide."], "on_the_method": {"known_error": "On compounds with a large volume per atom in our tests, it missed measured formation enthalpies by 0.06 eV per atom and volumes by 1.7% on average. Its competing phases and elements may have used any of our builds. Put on one zero, their energies agreed within 0.13 meV per atom in nine of ten, but about one magnetic run in fifty ended in another state."}}, "run_times": {"relaxation_and_ground_state": ["The learned potential PET-MAD, first guess at the structure, which DFT may not use (76 atoms): 18 s on 4 vCPUs (AMD EPYC).", "r²SCAN+rVV10 single point, 2 runs (76 atoms): 20 s (4 k-points) and 94 s (6 k-points, spin-polarised) on 16 vCPUs (Intel Xeon).", "r²SCAN+rVV10 relaxation, 2 runs (76 atoms): 74 s (24 k-points, 2 steps) and 2.0 min (6 k-points, 7 steps) on 16 vCPUs (Intel Xeon).", "r²SCAN+rVV10 single point with band energies, 2 runs (76 atoms, 6 k-points): 58 s (bands at 5 k-points) and 2.0 min (bands at 21 k-points) on 16 vCPUs (Intel Xeon).", "r²SCAN+rVV10+SOC single point with band energies (76 atoms, 4 k-points, bands at 11 k-points): 3.6 min on 16 vCPUs (Intel Xeon).", "Together these used 3.2 vCPU-hours."]}}